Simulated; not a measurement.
{"formula": "LaPd2Sn", "space_group": "Pnma", "property": "Mössbauer parameters", "of": {"nucleus": "119Sn"}, "method": {"name": "r²SCAN", "program": "dft", "known_error": "In our tests its isomer shifts missed 27 measured ones by 0.12 mm/s on average, and its splittings were typically a quarter off, and too large for tin(II)."}, "notes": ["The parameters are for atoms at rest. Velocities are for the γ ray of 23.87 keV. The splitting has the sign of eQVzz, for the excited level's tabulated quadrupole moment Q of −132 mb (Stone, IAEA, INDC(NDS)-0833, 2021).", "The isomer shift is against CaSnO₃ or SnO₂, from the density at the nucleus by a straight line that is fitted to the measured shifts of 27 sites. How well it ranks similar crystals hasn't been tested.", "Spin–orbit coupling is left out, which can move the gradients at and beside Sn. In our tests it moved some heavy elements' by next to nothing, and Bi's in Bi₂Se₃ by over half."], "values": {"sites": {"Sn": {"isomer_shift_mm_per_s": 1.62, "quadrupole_splitting_mm_per_s": -0.93, "Vzz_1e21_V_per_m2": 10.8, "asymmetry": 0.46, "Vzz_axis": "at 61° to its shortest bond (to Pd)"}}}, "structure": {"cell": {"a": 7.866, "b": 7.116, "c": 6.352}, "sites": [["La", "4c", 0.0343, 0.25, 0.1741], ["Pd", "8d", 0.1757, 0.0515, 0.5727], ["Sn", "4c", 0.3776, 0.25, 0.8277]], "relaxed_in": "r²SCAN", "starting_structure": "a calculated one from the Alexandria database"}, "ground_state": {"method": "r²SCAN", "program": "dft", "energy_above_hull_meV_per_atom": 0, "magnetic_order": "none"}, "notes_on_the_results": {"notes": ["By Löwdin's projections, Sn's valence shell holds 1.34 s and 3.00 p electrons, of which the p orbital along the axis of Vzz holds 0.93 electrons, and the two across it 1.04 each on average. These counts move charge from anions to cations, so they compare only between sites with like neighbours, and to about 0.03 electron. In our tests an imbalance of under 0.2 electron followed the gradient poorly. In a few test crystals an s electron was worth about +3.6 mm/s of shift, and a p electron −0.4."]}, "run_times": {"this_property": ["r²SCAN single point with electric field gradients, 2 runs (16 atoms): 18 s (280 k-points) and 21 s (560 k-points) on 16 vCPUs (AMD EPYC).", "r²SCAN single point (16 atoms, 280 k-points): 27 s on 16 vCPUs (AMD EPYC).", "Together these used 18 vCPU-minutes."]}}